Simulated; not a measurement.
{"material": "amorphous BaTiO₃ on 4H-SiC", "family": "amorphous insulators on GaN and silicon carbide", "design": {"channel": "4H-SiC", "host": "Ba", "guest": "Ti", "share": 0.5, "nitrogen": 0}, "what": "one periodic stack of amorphous BaTiO₃ and 4H-SiC(0001), with two interfaces", "formula": "Ba18Ti18C120H24O66Si120", "method": "Quenched from the melt with the learned potential PET-MAD, and partly relaxed in r²SCAN with the channel's inner planes held. The barriers use this stack's line-up, HSE06 edges for the channel, and dielectric-dependent PBE0 edges for the vibrating glass. The channel is two mirrored halves, whose backs are capped with hydrogen and face each other across a gap.", "check_against_measurements": {"summary": "Barriers for holes were compared with 18 photoemission values from three groups, mostly of simple oxides on GaN. A change of insulator within one group's values was 0.63 eV off, against 1.03 eV for predicting no change, but among the metal oxides alone it was hardly better than predicting no change. Barriers for electrons failed the same check (1.6 eV off, no better than no change), and oxynitrides, the interface's own dipole and the other properties are unchecked.", "properties": {"barrier for holes": {"bar": "missed, with an error in a change of 0.63 eV, where 0.5 was allowed and predicting no change gives 1.03", "least_change_taken_as_resolved": "0.65 eV"}}, "failed": {"barrier for electrons": "an error in a change of 1.63 eV, against a bar of 0.50 and 1.60 for predicting no change"}}, "known_limit": "Against 12 measured cases on GaN and SiC, ten of this method's conduction edges were within about 0.8 eV, as often high as low. MgO's was about 3 eV too low, and that of an oxide of Al and Ti 1.5 eV too high. So a change in the barrier for electrons between insulators was no better than predicting none.", "caveats": ["By our own rule, a cell is partly crystallised if its cations' strongest Bragg peak is over half a perfect crystal's. Glassy ones have 0.15 to 0.4 of it, and some lie between.", "The hybrid's gaps of these glasses can miss those of real films by about 2 eV either way. Silica's is 9.9 eV against a measured 8.9 (Afanas'ev and Stesmans, 2000), and MgO's barriers on GaN are 2.3 eV for holes and 0.1 for electrons, against a measured 1.2 and 2.8 (Supardan and colleagues, 2019)."], "quench_ps": 13.8, "partly_crystallised": false, "strongest_bragg_peak_of_the_cations": 0.283, "barriers_ev": {"electrons": 0.559, "holes": 2.193}, "r2scan_gap_at_one_k_point_ev": 1.586, "largest_force_left_ev_angstrom": 0.025, "structure_from_learned_potential": {"lattice_angstrom": [[9.228, 5.328, 0.0], [-9.228, 5.328, 0.0], [0.0, 0.0, 47.328]], "sites_fractional": [["Si", 0.9964, 0.5009, 0.5791], ["Si", 0.162, 0.83, 0.5791], ["Si", 0.9975, 0.9991, 0.578], ["Si", 0.1589, 0.3292, 0.5792], ["Si", 0.3302, 0.6692, 0.5795], ["Si", 0.3324, 0.1683, 0.5793], ["Si", 0.4908, 0.4989, 0.5808], ["Si", 0.6662, 0.8324, 0.5778], ["Si", 0.4958, 0.9986, 0.5794], ["Si", 0.6635, 0.3324, 0.5806], ["Si", 0.8296, 0.6653, 0.5787], ["Si", 0.8312, 0.1634, 0.5798], ["C", 0.1639, 0.666, 0.5654], ["C", 0.3295, 0.9986, 0.5662], ["C", 0.1644, 0.1656, 0.5657], ["C", 0.3258, 0.4992, 0.5665], ["C", 0.4987, 0.8333, 0.5661], ["C", 0.4978, 0.3346, 0.5664], ["C", 0.6623, 0.6636, 0.5659], ["C", 0.8321, 0.9995, 0.5649], ["C", 0.664, 0.1647, 0.5668], ["C", 0.8301, 0.4995, 0.5661], ["C", 0.9973, 0.8321, 0.5657], ["C", 0.9948, 0.3327, 0.5661], ["Si", 0.1662, 0.6663, 0.5258], ["Si", 0.3327, 0.9999, 0.5261], ["Si", 0.1665, 0.1667, 0.5259], ["Si", 0.3319, 0.4998, 0.5264], ["Si", 0.4997, 0.8334, 0.526], ["Si", 0.4999, 0.3339, 0.5265], ["Si", 0.6657, 0.6655, 0.5261], ["Si", 0.8332, 0.0001, 0.5255], ["Si", 0.6662, 0.1663, 0.5265], ["Si", 0.8325, 0.4998, 0.5261], ["Si", 0.9996, 0.833, 0.5258], ["Si", 0.999, 0.3334, 0.5261], ["C", 0.1667, 0.5, 0.5126], ["C", 0.3333, 0.8333, 0.5126], ["C", 0.1667, 1.0, 0.5126], ["C", 0.3333, 0.3333, 0.5126], ["C", 0.5, 0.6667, 0.5126], ["C", 0.5, 0.1667, 0.5126], ["C", 0.6667, 0.5, 0.5126], ["C", 0.8333, 0.8333, 0.5126], ["C", 0.6667, 1.0, 0.5126], ["C", 0.8333, 0.3333, 0.5126], ["C", 0.0, 0.6667, 0.5126], ["C", 0.0, 0.1667, 0.5126], ["Si", 0.1667, 0.5, 0.4726], ["Si", 0.3333, 0.8333, 0.4726], ["Si", 0.1667, 1.0, 0.4726], ["Si", 0.3333, 0.3333, 0.4726], ["Si", 0.5, 0.6667, 0.4726], ["Si", 0.5, 0.1667, 0.4726], ["Si", 0.6667, 0.5, 0.4726], ["Si", 0.8333, 0.8333, 0.4726], ["Si", 0.6667, 1.0, 0.4726], ["Si", 0.8333, 0.3333, 0.4726], ["Si", 0.0, 0.6667, 0.4726], ["Si", 0.0, 0.1667, 0.4726], ["C", 0.1667, 0.6667, 0.4593], ["C", 0.3333, 0.0, 0.4593], ["C", 0.1667, 0.1667, 0.4593], ["C", 0.3333, 0.5, 0.4593], ["C", 0.5, 0.8333, 0.4593], ["C", 0.5, 0.3333, 0.4593], ["C", 0.6667, 0.6667, 0.4593], ["C", 0.8333, 0.0, 0.4593], ["C", 0.6667, 0.1667, 0.4593], ["C", 0.8333, 0.5, 0.4593], ["C", 0.0, 0.8333, 0.4593], ["C", 0.0, 0.3333, 0.4593], ["Si", 0.1667, 0.6667, 0.4194], ["Si", 0.3333, 0.0, 0.4194], ["Si", 0.1667, 0.1667, 0.4194], ["Si", 0.3333, 0.5, 0.4194], ["Si", 0.5, 0.8333, 0.4194], ["Si", 0.5, 0.3333, 0.4194], ["Si", 0.6667, 0.6667, 0.4194], ["Si", 0.8333, 0.0, 0.4194], ["Si", 0.6667, 0.1667, 0.4194], ["Si", 0.8333, 0.5, 0.4194], ["Si", 0.0, 0.8333, 0.4194], ["Si", 0.0, 0.3333, 0.4194], ["C", 1.0, 0.5, 0.4062], ["C", 0.1667, 0.8333, 0.4062], ["C", 0.0, 0.0, 0.4062], ["C", 0.1667, 0.3333, 0.4062], ["C", 0.3333, 0.6667, 0.4062], ["C", 0.3333, 0.1667, 0.4062], ["C", 0.5, 0.5, 0.4062], ["C", 0.6667, 0.8333, 0.4062], ["C", 0.5, 1.0, 0.4062], ["C", 0.6667, 0.3333, 0.4062], ["C", 0.8333, 0.6667, 0.4062], ["C", 0.8333, 0.1667, 0.4062], ["Si", 1.0, 0.5, 0.3662], ["Si", 0.1667, 0.8333, 0.3662], ["Si", 0.0, 0.0, 0.3662], ["Si", 0.1667, 0.3333, 0.3662], ["Si", 0.3333, 0.6667, 0.3662], ["Si", 0.3333, 0.1667, 0.3662], ["Si", 0.5, 0.5, 0.3662], ["Si", 0.6667, 0.8333, 0.3662], ["Si", 0.5, 1.0, 0.3662], ["Si", 0.6667, 0.3333, 0.3662], ["Si", 0.8333, 0.6667, 0.3662], ["Si", 0.8333, 0.1667, 0.3662], ["C", 0.1667, 0.6667, 0.3529], ["C", 0.3333, 0.0, 0.3529], ["C", 0.1667, 0.1667, 0.3529], ["C", 0.3333, 0.5, 0.3529], ["C", 0.5, 0.8333, 0.3529], ["C", 0.5, 0.3333, 0.3529], ["C", 0.6667, 0.6667, 0.3529], ["C", 0.8333, 0.0, 0.3529], ["C", 0.6667, 0.1667, 0.3529], ["C", 0.8333, 0.5, 0.3529], ["C", 0.0, 0.8333, 0.3529], ["C", 0.0, 0.3333, 0.3529], ["H", 0.1667, 0.6667, 0.3303], ["H", 0.3333, 0.0, 0.3303], ["H", 0.1667, 0.1667, 0.3303], ["H", 0.3333, 0.5, 0.3303], ["H", 0.5, 0.8333, 0.3303], ["H", 0.5, 0.3333, 0.3303], ["H", 0.6667, 0.6667, 0.3303], ["H", 0.8333, 0.0, 0.3303], ["H", 0.6667, 0.1667, 0.3303], ["H", 0.8333, 0.5, 0.3303], ["H", 0.0, 0.8333, 0.3303], ["H", 0.0, 0.3333, 0.3303], ["Si", 0.0009, 0.5017, 0.0068], ["Si", 0.169, 0.8399, 0.9975], ["Si", 0.0012, 0.0011, 0.9981], ["Si", 0.1737, 0.3405, 0.9969], ["Si", 0.3386, 0.6786, 0.9982], ["Si", 0.3358, 0.1691, 0.0113], ["Si", 0.5046, 0.5009, 0.9978], ["Si", 0.6649, 0.8295, 0.9976], ["Si", 0.5023, 0.0078, 0.0004], ["Si", 0.6715, 0.3323, 0.9999], ["Si", 0.8391, 0.6717, 0.9982], ["Si", 0.8267, 0.1628, 0.9985], ["C", 0.1679, 0.6714, 0.0122], ["C", 0.333, 0.9997, 0.0147], ["C", 0.1685, 0.1719, 0.0131], ["C", 0.3376, 0.5071, 0.0113], ["C", 0.5024, 0.8397, 0.0128], ["C", 0.5052, 0.3358, 0.0136], ["C", 0.669, 0.6656, 0.0125], ["C", 0.8339, 1.0, 0.0121], ["C", 0.6677, 0.1685, 0.0145], ["C", 0.834, 0.5015, 0.0135], ["C", 0.0044, 0.8375, 0.0126], ["C", 0.0013, 0.3327, 0.0114], ["Si", 0.1672, 0.6681, 0.0533], ["Si", 0.3329, 0.9985, 0.0544], ["Si", 0.1655, 0.1675, 0.0537], ["Si", 0.3349, 0.5023, 0.0519], ["Si", 0.5014, 0.8343, 0.0526], ["Si", 0.5022, 0.3352, 0.0541], ["Si", 0.6671, 0.6673, 0.0522], ["Si", 0.8324, 0.9988, 0.0521], ["Si", 0.6669, 0.1662, 0.0535], ["Si", 0.833, 0.5004, 0.0537], ["Si", 0.0002, 0.8341, 0.0524], ["Si", 0.0002, 0.3325, 0.053], ["C", 0.1667, 0.5, 0.0664], ["C", 0.3333, 0.8333, 0.0664], ["C", 0.1667, 1.0, 0.0664], ["C", 0.3333, 0.3333, 0.0664], ["C", 0.5, 0.6667, 0.0664], ["C", 0.5, 0.1667, 0.0664], ["C", 0.6667, 0.5, 0.0664], ["C", 0.8333, 0.8333, 0.0664], ["C", 0.6667, 1.0, 0.0664], ["C", 0.8333, 0.3333, 0.0664], ["C", 0.0, 0.6667, 0.0664], ["C", 0.0, 0.1667, 0.0664], ["Si", 0.1667, 0.5, 0.1064], ["Si", 0.3333, 0.8333, 0.1064], ["Si", 0.1667, 1.0, 0.1064], ["Si", 0.3333, 0.3333, 0.1064], ["Si", 0.5, 0.6667, 0.1064], ["Si", 0.5, 0.1667, 0.1064], ["Si", 0.6667, 0.5, 0.1064], ["Si", 0.8333, 0.8333, 0.1064], ["Si", 0.6667, 1.0, 0.1064], ["Si", 0.8333, 0.3333, 0.1064], ["Si", 0.0, 0.6667, 0.1064], ["Si", 0.0, 0.1667, 0.1064], ["C", 0.1667, 0.6667, 0.1197], ["C", 0.3333, 0.0, 0.1197], ["C", 0.1667, 0.1667, 0.1197], ["C", 0.3333, 0.5, 0.1197], ["C", 0.5, 0.8333, 0.1197], ["C", 0.5, 0.3333, 0.1197], ["C", 0.6667, 0.6667, 0.1197], ["C", 0.8333, 0.0, 0.1197], ["C", 0.6667, 0.1667, 0.1197], ["C", 0.8333, 0.5, 0.1197], ["C", 0.0, 0.8333, 0.1197], ["C", 0.0, 0.3333, 0.1197], ["Si", 0.1667, 0.6667, 0.1596], ["Si", 0.3333, 0.0, 0.1596], ["Si", 0.1667, 0.1667, 0.1596], ["Si", 0.3333, 0.5, 0.1596], ["Si", 0.5, 0.8333, 0.1596], ["Si", 0.5, 0.3333, 0.1596], ["Si", 0.6667, 0.6667, 0.1596], ["Si", 0.8333, 0.0, 0.1596], ["Si", 0.6667, 0.1667, 0.1596], ["Si", 0.8333, 0.5, 0.1596], ["Si", 0.0, 0.8333, 0.1596], ["Si", 0.0, 0.3333, 0.1596], ["C", 1.0, 0.5, 0.1728], ["C", 0.1667, 0.8333, 0.1728], ["C", 0.0, 0.0, 0.1728], ["C", 0.1667, 0.3333, 0.1728], ["C", 0.3333, 0.6667, 0.1728], ["C", 0.3333, 0.1667, 0.1728], ["C", 0.5, 0.5, 0.1728], ["C", 0.6667, 0.8333, 0.1728], ["C", 0.5, 1.0, 0.1728], ["C", 0.6667, 0.3333, 0.1728], ["C", 0.8333, 0.6667, 0.1728], ["C", 0.8333, 0.1667, 0.1728], ["Si", 1.0, 0.5, 0.2128], ["Si", 0.1667, 0.8333, 0.2128], ["Si", 0.0, 0.0, 0.2128], ["Si", 0.1667, 0.3333, 0.2128], ["Si", 0.3333, 0.6667, 0.2128], ["Si", 0.3333, 0.1667, 0.2128], ["Si", 0.5, 0.5, 0.2128], ["Si", 0.6667, 0.8333, 0.2128], ["Si", 0.5, 1.0, 0.2128], ["Si", 0.6667, 0.3333, 0.2128], ["Si", 0.8333, 0.6667, 0.2128], ["Si", 0.8333, 0.1667, 0.2128], ["C", 0.1667, 0.6667, 0.2261], ["C", 0.3333, 0.0, 0.2261], ["C", 0.1667, 0.1667, 0.2261], ["C", 0.3333, 0.5, 0.2261], ["C", 0.5, 0.8333, 0.2261], ["C", 0.5, 0.3333, 0.2261], ["C", 0.6667, 0.6667, 0.2261], ["C", 0.8333, 0.0, 0.2261], ["C", 0.6667, 0.1667, 0.2261], ["C", 0.8333, 0.5, 0.2261], ["C", 0.0, 0.8333, 0.2261], ["C", 0.0, 0.3333, 0.2261], ["H", 0.1667, 0.6667, 0.2487], ["H", 0.3333, 0.0, 0.2487], ["H", 0.1667, 0.1667, 0.2487], ["H", 0.3333, 0.5, 0.2487], ["H", 0.5, 0.8333, 0.2487], ["H", 0.5, 0.3333, 0.2487], ["H", 0.6667, 0.6667, 0.2487], ["H", 0.8333, 0.0, 0.2487], ["H", 0.6667, 0.1667, 0.2487], ["H", 0.8333, 0.5, 0.2487], ["H", 0.0, 0.8333, 0.2487], ["H", 0.0, 0.3333, 0.2487], ["O", 0.557, 0.3132, 0.832], ["O", 0.7207, 0.9462, 0.8489], ["Ba", 0.2321, 0.8697, 0.707], ["Ba", 0.8598, 0.1484, 0.8103], ["O", 0.095, 0.1424, 0.8136], ["Ba", 0.557, 0.1099, 0.8704], ["O", 0.1812, 0.338, 0.9633], ["O", 0.7905, 0.768, 0.8894], ["O", 0.0698, 0.5836, 0.7842], ["O", 0.1272, 0.9066, 0.7845], ["O", 0.6677, 0.3317, 0.6144], ["Ti", 0.9811, 0.463, 0.7562], ["O", 0.8157, 0.3268, 0.7778], ["O", 0.8401, 0.1521, 0.6141], ["Ti", 0.3338, 0.8448, 0.6378], ["O", 0.8561, 0.6663, 0.9652], ["O", 0.4778, 0.9868, 0.6143], ["O", 0.4734, 0.5043, 0.6142], ["O", 0.6862, 0.8354, 0.6124], ["O", 0.6287, 0.0665, 0.7288], ["Ti", 0.1011, 0.979, 0.8172], ["Ba", 0.8249, 0.985, 0.929], ["O", 0.2943, 0.7246, 0.9061], ["Ba", 0.6768, 0.1741, 0.6527], ["Ba", 0.3646, 0.5471, 0.9321], ["O", 0.0231, 0.6173, 0.7269], ["O", 0.7675, 0.9281, 0.773], ["O", 0.9201, 0.53, 0.8886], ["Ba", 0.3002, 0.8285, 0.8009], ["O", 0.6985, 0.557, 0.7948], ["Ti", 0.2513, 0.6154, 0.8728], ["O", 0.1802, 0.6872, 0.8474], ["O", 0.9406, 0.7757, 0.6622], ["O", 0.1275, 0.4224, 0.884], ["O", 0.8412, 0.6803, 0.6141], ["Ti", 0.0034, 0.6468, 0.6404], ["Ti", 0.8524, 0.8177, 0.6916], ["O", 0.9984, 0.5178, 0.6139], ["O", 0.0767, 0.3732, 0.746], ["O", 0.3048, 0.9758, 0.914], ["Ti", 0.2972, 0.1406, 0.6514], ["O", 0.8435, 0.2969, 0.8528], ["Ba", 0.5825, 0.7045, 0.8186], ["Ba", 0.9271, 0.1492, 0.7126], ["O", 0.1607, 0.188, 0.6617], ["O", 0.6932, 0.8576, 0.7156], ["Ba", 0.256, 0.4933, 0.6524], ["Ti", 0.365, 0.8782, 0.9351], ["Ba", 0.72, 0.5343, 0.9249], ["Ti", 0.5534, 0.7709, 0.6874], ["Ti", 0.6173, 0.9162, 0.7545], ["O", 0.4582, 0.7506, 0.7654], ["Ti", 0.829, 0.8425, 0.6339], ["Ti", 0.6499, 0.1754, 0.9387], ["Ba", 0.0886, 0.8187, 0.8851], ["O", 0.4023, 0.4246, 0.8009], ["Ti", 0.8622, 0.5209, 0.7048], ["O", 0.4148, 0.6038, 0.6994], ["Ba", 0.6173, 0.4793, 0.6512], ["O", 0.4619, 0.8566, 0.6681], ["O", 0.7743, 0.63, 0.7096], ["O", 0.6685, 0.733, 0.6645], ["O", 0.4893, 0.0341, 0.9667], ["O", 0.8064, 0.2337, 0.912], ["O", 0.8721, 0.4968, 0.6669], ["O", 0.1351, 0.3065, 0.6133], ["O", 0.333, 0.171, 0.6137], ["O", 0.6508, 0.8113, 0.9643], ["Ba", 0.3506, 0.4816, 0.7494], ["O", 0.5206, 0.2647, 0.7643], ["O", 0.5013, 0.4726, 0.9644], ["O", 0.1553, 0.8138, 0.6139], ["O", 0.5916, 0.0446, 0.7807], ["O", 0.4492, 0.2421, 0.6726], ["O", 0.0211, 0.0162, 0.9647], ["O", 0.1628, 0.6857, 0.6603], ["O", 0.9856, 0.9924, 0.6133], ["O", 0.6781, 0.3283, 0.966], ["O", 0.3362, 0.7063, 0.9645], ["O", 0.5605, 0.2452, 0.9167], ["Ba", 0.271, 0.2937, 0.851], ["Ti", 0.5414, 0.3764, 0.7983], ["O", 0.8732, 0.9844, 0.663], ["O", 0.9647, 0.2732, 0.6645], ["O", 0.0178, 0.0515, 0.8786], ["Ti", 0.6489, 0.2061, 0.7565], ["Ba", 0.883, 0.5335, 0.8287], ["Ba", 0.2823, 0.1516, 0.945], ["O", 0.9938, 0.9272, 0.7148], ["O", 0.7906, 0.3562, 0.725], ["O", 0.9209, 0.8308, 0.8327], ["O", 0.3302, 0.6931, 0.6141], ["Ba", 0.8801, 0.7646, 0.7618], ["O", 0.5558, 0.9814, 0.9212], ["O", 0.8003, 0.1578, 0.9651], ["O", 0.2819, 0.9641, 0.6589], ["Ti", 0.9277, 0.3671, 0.8862], ["Ti", 0.8574, 0.9069, 0.8631], ["Ti", 0.9965, 0.1678, 0.6402], ["O", 0.3969, 0.5981, 0.8593], ["O", 0.2027, 0.8651, 0.9641], ["O", 0.2466, 0.0069, 0.8401]]}, "structure_after_r2scan": {"lattice_angstrom": [[9.228, 5.328, 0.0], [-9.228, 5.328, 0.0], [0.0, 0.0, 47.328]], "sites_fractional": [["Si", 0.9973, 0.5001, 0.5788], ["Si", 0.163, 0.8293, 0.5788], ["Si", 0.9984, 0.9985, 0.5778], ["Si", 0.1603, 0.3289, 0.579], ["Si", 0.3313, 0.6684, 0.5792], ["Si", 0.3333, 0.1677, 0.5792], ["Si", 0.4923, 0.4985, 0.5806], ["Si", 0.6675, 0.8318, 0.578], ["Si", 0.4967, 0.998, 0.5792], ["Si", 0.6645, 0.3319, 0.5804], ["Si", 0.8307, 0.6649, 0.5786], ["Si", 0.8325, 0.163, 0.5795], ["C", 0.1647, 0.6654, 0.5653], ["C", 0.3303, 0.9982, 0.5663], ["C", 0.1654, 0.1652, 0.5658], ["C", 0.3271, 0.4988, 0.5665], ["C", 0.5, 0.8329, 0.5662], ["C", 0.4987, 0.334, 0.5664], ["C", 0.6633, 0.6632, 0.566], ["C", 0.8328, 0.999, 0.565], ["C", 0.6649, 0.1642, 0.5669], ["C", 0.8308, 0.4989, 0.566], ["C", 0.9983, 0.8318, 0.5657], ["C", 0.996, 0.3324, 0.5661], ["Si", 0.1663, 0.6661, 0.5258], ["Si", 0.3328, 0.9997, 0.5261], ["Si", 0.1666, 0.1665, 0.5259], ["Si", 0.3319, 0.4997, 0.5263], ["Si", 0.5001, 0.8332, 0.526], ["Si", 0.5, 0.3338, 0.5265], ["Si", 0.6659, 0.6654, 0.5261], ["Si", 0.8332, 0.9999, 0.5255], ["Si", 0.6663, 0.1661, 0.5265], ["Si", 0.8325, 0.4997, 0.5261], ["Si", 0.9998, 0.833, 0.5257], ["Si", 0.9992, 0.3333, 0.5261], ["C", 0.1667, 0.5, 0.5126], ["C", 0.3333, 0.8333, 0.5126], ["C", 0.1667, 1.0, 0.5126], ["C", 0.3333, 0.3333, 0.5126], ["C", 0.5, 0.6667, 0.5126], ["C", 0.5, 0.1667, 0.5126], ["C", 0.6667, 0.5, 0.5126], ["C", 0.8333, 0.8333, 0.5126], ["C", 0.6667, 1.0, 0.5126], ["C", 0.8333, 0.3333, 0.5126], ["C", 0.0, 0.6667, 0.5126], ["C", 0.0, 0.1667, 0.5126], ["Si", 0.1667, 0.5, 0.4726], ["Si", 0.3333, 0.8333, 0.4726], ["Si", 0.1667, 1.0, 0.4726], ["Si", 0.3333, 0.3333, 0.4726], ["Si", 0.5, 0.6667, 0.4726], ["Si", 0.5, 0.1667, 0.4726], ["Si", 0.6667, 0.5, 0.4726], ["Si", 0.8333, 0.8333, 0.4726], ["Si", 0.6667, 1.0, 0.4726], ["Si", 0.8333, 0.3333, 0.4726], ["Si", 0.0, 0.6667, 0.4726], ["Si", 0.0, 0.1667, 0.4726], ["C", 0.1667, 0.6667, 0.4593], ["C", 0.3333, 0.0, 0.4593], ["C", 0.1667, 0.1667, 0.4593], ["C", 0.3333, 0.5, 0.4593], ["C", 0.5, 0.8333, 0.4593], ["C", 0.5, 0.3333, 0.4593], ["C", 0.6667, 0.6667, 0.4593], ["C", 0.8333, 0.0, 0.4593], ["C", 0.6667, 0.1667, 0.4593], ["C", 0.8333, 0.5, 0.4593], ["C", 0.0, 0.8333, 0.4593], ["C", 0.0, 0.3333, 0.4593], ["Si", 0.1667, 0.6667, 0.4194], ["Si", 0.3333, 0.0, 0.4194], ["Si", 0.1667, 0.1667, 0.4194], ["Si", 0.3333, 0.5, 0.4194], ["Si", 0.5, 0.8333, 0.4194], ["Si", 0.5, 0.3333, 0.4194], ["Si", 0.6667, 0.6667, 0.4194], ["Si", 0.8333, 0.0, 0.4194], ["Si", 0.6667, 0.1667, 0.4194], ["Si", 0.8333, 0.5, 0.4194], ["Si", 0.0, 0.8333, 0.4194], ["Si", 0.0, 0.3333, 0.4194], ["C", 1.0, 0.5, 0.4062], ["C", 0.1667, 0.8333, 0.4062], ["C", 0.0, 0.0, 0.4062], ["C", 0.1667, 0.3333, 0.4062], ["C", 0.3333, 0.6667, 0.4062], ["C", 0.3333, 0.1667, 0.4062], ["C", 0.5, 0.5, 0.4062], ["C", 0.6667, 0.8333, 0.4062], ["C", 0.5, 1.0, 0.4062], ["C", 0.6667, 0.3333, 0.4062], ["C", 0.8333, 0.6667, 0.4062], ["C", 0.8333, 0.1667, 0.4062], ["Si", 1.0, 0.5, 0.3662], ["Si", 0.1667, 0.8333, 0.3662], ["Si", 0.0, 0.0, 0.3662], ["Si", 0.1667, 0.3333, 0.3662], ["Si", 0.3333, 0.6667, 0.3662], ["Si", 0.3333, 0.1667, 0.3662], ["Si", 0.5, 0.5, 0.3662], ["Si", 0.6667, 0.8333, 0.3662], ["Si", 0.5, 1.0, 0.3662], ["Si", 0.6667, 0.3333, 0.3662], ["Si", 0.8333, 0.6667, 0.3662], ["Si", 0.8333, 0.1667, 0.3662], ["C", 0.1667, 0.6667, 0.3529], ["C", 0.3333, 0.0, 0.3529], ["C", 0.1667, 0.1667, 0.3529], ["C", 0.3333, 0.5, 0.3529], ["C", 0.5, 0.8333, 0.3529], ["C", 0.5, 0.3333, 0.3529], ["C", 0.6667, 0.6667, 0.3529], ["C", 0.8333, 0.0, 0.3529], ["C", 0.6667, 0.1667, 0.3529], ["C", 0.8333, 0.5, 0.3529], ["C", 0.0, 0.8333, 0.3529], ["C", 0.0, 0.3333, 0.3529], ["H", 0.1667, 0.6667, 0.3303], ["H", 0.3333, 0.0, 0.3303], ["H", 0.1667, 0.1667, 0.3303], ["H", 0.3333, 0.5, 0.3303], ["H", 0.5, 0.8333, 0.3303], ["H", 0.5, 0.3333, 0.3303], ["H", 0.6667, 0.6667, 0.3303], ["H", 0.8333, 0.0, 0.3303], ["H", 0.6667, 0.1667, 0.3303], ["H", 0.8333, 0.5, 0.3303], ["H", 0.0, 0.8333, 0.3303], ["H", 0.0, 0.3333, 0.3303], ["Si", 0.0009, 0.5005, 0.0065], ["Si", 0.1687, 0.8379, 0.9976], ["Si", 1.0, 0.9983, 0.9986], ["Si", 0.1723, 0.3371, 0.9973], ["Si", 0.3383, 0.6758, 0.9982], ["Si", 0.3365, 0.1686, 0.0101], ["Si", 0.5058, 0.5, 0.9978], ["Si", 0.6652, 0.8285, 0.9977], ["Si", 0.5029, 0.006, 0.0005], ["Si", 0.6725, 0.331, 0.9997], ["Si", 0.8393, 0.6703, 0.9983], ["Si", 0.8275, 0.161, 0.9985], ["C", 0.1682, 0.6696, 0.0122], ["C", 0.3337, 0.9996, 0.0143], ["C", 0.1682, 0.1693, 0.0131], ["C", 0.3377, 0.5051, 0.0112], ["C", 0.5021, 0.8378, 0.0127], ["C", 0.5058, 0.3348, 0.0134], ["C", 0.6694, 0.665, 0.0126], ["C", 0.8338, 0.9986, 0.0122], ["C", 0.6683, 0.1671, 0.0143], ["C", 0.8343, 0.5004, 0.0135], ["C", 0.004, 0.8355, 0.0128], ["C", 0.0009, 0.3315, 0.0115], ["Si", 0.1669, 0.6676, 0.0532], ["Si", 0.3328, 0.9987, 0.0542], ["Si", 0.1659, 0.1669, 0.0537], ["Si", 0.3349, 0.502, 0.0518], ["Si", 0.5014, 0.8341, 0.0525], ["Si", 0.502, 0.3346, 0.0539], ["Si", 0.6671, 0.6671, 0.0522], ["Si", 0.8323, 0.9984, 0.0521], ["Si", 0.667, 0.166, 0.0533], ["Si", 0.833, 0.5, 0.0536], ["Si", 0.0001, 0.8335, 0.0524], ["Si", 1.0, 0.3325, 0.053], ["C", 0.1667, 0.5, 0.0664], ["C", 0.3333, 0.8333, 0.0664], ["C", 0.1667, 1.0, 0.0664], ["C", 0.3333, 0.3333, 0.0664], ["C", 0.5, 0.6667, 0.0664], ["C", 0.5, 0.1667, 0.0664], ["C", 0.6667, 0.5, 0.0664], ["C", 0.8333, 0.8333, 0.0664], ["C", 0.6667, 1.0, 0.0664], ["C", 0.8333, 0.3333, 0.0664], ["C", 0.0, 0.6667, 0.0664], ["C", 0.0, 0.1667, 0.0664], ["Si", 0.1667, 0.5, 0.1064], ["Si", 0.3333, 0.8333, 0.1064], ["Si", 0.1667, 1.0, 0.1064], ["Si", 0.3333, 0.3333, 0.1064], ["Si", 0.5, 0.6667, 0.1064], ["Si", 0.5, 0.1667, 0.1064], ["Si", 0.6667, 0.5, 0.1064], ["Si", 0.8333, 0.8333, 0.1064], ["Si", 0.6667, 1.0, 0.1064], ["Si", 0.8333, 0.3333, 0.1064], ["Si", 0.0, 0.6667, 0.1064], ["Si", 0.0, 0.1667, 0.1064], ["C", 0.1667, 0.6667, 0.1197], ["C", 0.3333, 0.0, 0.1197], ["C", 0.1667, 0.1667, 0.1197], ["C", 0.3333, 0.5, 0.1197], ["C", 0.5, 0.8333, 0.1197], ["C", 0.5, 0.3333, 0.1197], ["C", 0.6667, 0.6667, 0.1197], ["C", 0.8333, 0.0, 0.1197], ["C", 0.6667, 0.1667, 0.1197], ["C", 0.8333, 0.5, 0.1197], ["C", 0.0, 0.8333, 0.1197], ["C", 0.0, 0.3333, 0.1197], ["Si", 0.1667, 0.6667, 0.1596], ["Si", 0.3333, 0.0, 0.1596], ["Si", 0.1667, 0.1667, 0.1596], ["Si", 0.3333, 0.5, 0.1596], ["Si", 0.5, 0.8333, 0.1596], ["Si", 0.5, 0.3333, 0.1596], ["Si", 0.6667, 0.6667, 0.1596], ["Si", 0.8333, 0.0, 0.1596], ["Si", 0.6667, 0.1667, 0.1596], ["Si", 0.8333, 0.5, 0.1596], ["Si", 0.0, 0.8333, 0.1596], ["Si", 0.0, 0.3333, 0.1596], ["C", 1.0, 0.5, 0.1728], ["C", 0.1667, 0.8333, 0.1728], ["C", 0.0, 0.0, 0.1728], ["C", 0.1667, 0.3333, 0.1728], ["C", 0.3333, 0.6667, 0.1728], ["C", 0.3333, 0.1667, 0.1728], ["C", 0.5, 0.5, 0.1728], ["C", 0.6667, 0.8333, 0.1728], ["C", 0.5, 1.0, 0.1728], ["C", 0.6667, 0.3333, 0.1728], ["C", 0.8333, 0.6667, 0.1728], ["C", 0.8333, 0.1667, 0.1728], ["Si", 1.0, 0.5, 0.2128], ["Si", 0.1667, 0.8333, 0.2128], ["Si", 0.0, 0.0, 0.2128], ["Si", 0.1667, 0.3333, 0.2128], ["Si", 0.3333, 0.6667, 0.2128], ["Si", 0.3333, 0.1667, 0.2128], ["Si", 0.5, 0.5, 0.2128], ["Si", 0.6667, 0.8333, 0.2128], ["Si", 0.5, 1.0, 0.2128], ["Si", 0.6667, 0.3333, 0.2128], ["Si", 0.8333, 0.6667, 0.2128], ["Si", 0.8333, 0.1667, 0.2128], ["C", 0.1667, 0.6667, 0.2261], ["C", 0.3333, 0.0, 0.2261], ["C", 0.1667, 0.1667, 0.2261], ["C", 0.3333, 0.5, 0.2261], ["C", 0.5, 0.8333, 0.2261], ["C", 0.5, 0.3333, 0.2261], ["C", 0.6667, 0.6667, 0.2261], ["C", 0.8333, 0.0, 0.2261], ["C", 0.6667, 0.1667, 0.2261], ["C", 0.8333, 0.5, 0.2261], ["C", 0.0, 0.8333, 0.2261], ["C", 0.0, 0.3333, 0.2261], ["H", 0.1667, 0.6667, 0.2487], ["H", 0.3333, 0.0, 0.2487], ["H", 0.1667, 0.1667, 0.2487], ["H", 0.3333, 0.5, 0.2487], ["H", 0.5, 0.8333, 0.2487], ["H", 0.5, 0.3333, 0.2487], ["H", 0.6667, 0.6667, 0.2487], ["H", 0.8333, 0.0, 0.2487], ["H", 0.6667, 0.1667, 0.2487], ["H", 0.8333, 0.5, 0.2487], ["H", 0.0, 0.8333, 0.2487], ["H", 0.0, 0.3333, 0.2487], ["O", 0.5767, 0.3192, 0.8341], ["O", 0.7603, 0.943, 0.8493], ["Ba", 0.2396, 0.8705, 0.7064], ["Ba", 0.8909, 0.1418, 0.811], ["O", 0.1304, 0.1443, 0.8163], ["Ba", 0.5681, 0.1051, 0.8704], ["O", 0.1766, 0.33, 0.9636], ["O", 0.8218, 0.7622, 0.8885], ["O", 0.0706, 0.5987, 0.7813], ["O", 0.1664, 0.9216, 0.7833], ["O", 0.6689, 0.3311, 0.6143], ["Ti", 0.9952, 0.4631, 0.7549], ["O", 0.8457, 0.3199, 0.7795], ["O", 0.8437, 0.1524, 0.6141], ["Ti", 0.3352, 0.8427, 0.6373], ["O", 0.8576, 0.665, 0.9653], ["O", 0.4792, 0.9856, 0.6143], ["O", 0.4758, 0.5033, 0.6142], ["O", 0.6892, 0.8348, 0.6126], ["O", 0.6714, 0.0753, 0.7311], ["Ti", 0.1413, 0.9825, 0.8173], ["Ba", 0.8241, 0.9732, 0.9289], ["O", 0.3078, 0.719, 0.905], ["Ba", 0.6807, 0.1733, 0.6521], ["Ba", 0.3559, 0.529, 0.9329], ["O", 0.0408, 0.6166, 0.724], ["O", 0.7953, 0.92, 0.7734], ["O", 0.9331, 0.5184, 0.888], ["Ba", 0.322, 0.8191, 0.7993], ["O", 0.7204, 0.5552, 0.7954], ["Ti", 0.2708, 0.6047, 0.8727], ["O", 0.2012, 0.6691, 0.8454], ["O", 0.9413, 0.7725, 0.6624], ["O", 0.1434, 0.4139, 0.8846], ["O", 0.8431, 0.6792, 0.6141], ["Ti", 0.0064, 0.6466, 0.6397], ["Ti", 0.8569, 0.8139, 0.6927], ["O", 0.9996, 0.5159, 0.6137], ["O", 0.1025, 0.3838, 0.7461], ["O", 0.3146, 0.9679, 0.9143], ["Ti", 0.3018, 0.1408, 0.6514], ["O", 0.8602, 0.286, 0.8527], ["Ba", 0.6088, 0.7024, 0.8197], ["Ba", 0.9541, 0.1519, 0.7118], ["O", 0.1664, 0.1889, 0.6622], ["O", 0.7036, 0.8557, 0.7153], ["Ba", 0.2613, 0.4939, 0.652], ["Ti", 0.3752, 0.8726, 0.9359], ["Ba", 0.7278, 0.5276, 0.9252], ["Ti", 0.5599, 0.7711, 0.6873], ["Ti", 0.647, 0.9133, 0.7552], ["O", 0.4858, 0.7467, 0.7657], ["Ti", 0.8323, 0.842, 0.6342], ["Ti", 0.6558, 0.1709, 0.9389], ["Ba", 0.1116, 0.8041, 0.884], ["O", 0.4247, 0.4257, 0.8014], ["Ti", 0.8721, 0.52, 0.7047], ["O", 0.4234, 0.6022, 0.6991], ["Ba", 0.6206, 0.478, 0.6507], ["O", 0.4651, 0.8547, 0.6683], ["O", 0.7846, 0.6289, 0.7107], ["O", 0.673, 0.7315, 0.6646], ["O", 0.4927, 0.0291, 0.9663], ["O", 0.8135, 0.2258, 0.9117], ["O", 0.873, 0.4929, 0.6669], ["O", 0.1383, 0.307, 0.6134], ["O", 0.3345, 0.1701, 0.6137], ["O", 0.6514, 0.8108, 0.9644], ["Ba", 0.3757, 0.4808, 0.7488], ["O", 0.5444, 0.2578, 0.7672], ["O", 0.5058, 0.4727, 0.9643], ["O", 0.1566, 0.8124, 0.6139], ["O", 0.6179, 0.0365, 0.7826], ["O", 0.456, 0.2391, 0.6725], ["O", 0.0163, 0.0092, 0.965], ["O", 0.1652, 0.6842, 0.66], ["O", 0.9878, 0.9915, 0.6132], ["O", 0.6837, 0.3262, 0.9658], ["O", 0.3361, 0.7003, 0.9642], ["O", 0.568, 0.2395, 0.916], ["Ba", 0.3057, 0.2935, 0.8536], ["Ti", 0.5619, 0.3757, 0.7995], ["O", 0.8788, 0.9844, 0.663], ["O", 0.9698, 0.2722, 0.6646], ["O", 0.0553, 0.048, 0.8813], ["Ti", 0.6764, 0.2019, 0.7595], ["Ba", 0.901, 0.5232, 0.8289], ["Ba", 0.2638, 0.1305, 0.9433], ["O", 0.0052, 0.9229, 0.7149], ["O", 0.8081, 0.366, 0.7285], ["O", 0.9639, 0.833, 0.8331], ["O", 0.3313, 0.6917, 0.6139], ["Ba", 0.9152, 0.7589, 0.763], ["O", 0.5642, 0.9763, 0.9213], ["O", 0.8031, 0.1527, 0.9649], ["O", 0.2832, 0.9627, 0.6586], ["Ti", 0.9409, 0.3564, 0.8864], ["Ti", 0.8977, 0.9068, 0.8637], ["Ti", 0.9993, 0.1674, 0.6395], ["O", 0.4208, 0.588, 0.8613], ["O", 0.2035, 0.8616, 0.9641], ["O", 0.2858, 0.0024, 0.8398]]}, "definitions": "The barrier for holes is the channel's valence edge less the insulator's, and that for electrons is the insulator's conduction edge less the channel's. By our own rule, the glass's valence edge passes over one filled level for every 20 anions, which in oxides usually puts it 0.2 to 0.7 eV under the highest, and with nitrogen can put it further. Its conduction edge passes over up to as many empty levels that are spread over fewer than ten atoms.", "run_times": ["r²SCAN and HSE06 on the channel's crystal (8 atoms): 8 s on 16 vCPUs (Intel Xeon).", "melt, quench and vibrations of the glass with PET-MAD, 6 runs (100 atoms): 1,839 to 3,179 s each on 4 vCPUs (AMD EPYC).", "r²SCAN relaxation of the glass in the DFT code, 6 runs (100 atoms): 161 to 1,033 s each on 16 vCPUs (AMD EPYC, Intel Xeon).", "levels of the glass in the DFT code, once with HSE06 and twice with dielectric-dependent PBE0, 6 runs (100 atoms): 462 to 707 s each on 16 vCPUs (AMD EPYC, Intel Xeon).", "melt and quench of the insulator on the channel with PET-MAD, 10 runs (270 atoms): 607 to 2,764 s each on 16 vCPUs (AMD EPYC, Intel Xeon).", "r²SCAN relaxation of the stack in the DFT code, 10 runs (366 atoms): 213 to 989 s each on 16 vCPUs (AMD EPYC, Intel Xeon)."]}